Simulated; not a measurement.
{"formula": "BaAl2Ge2O8", "space_group": "C2/c", "property": "point defect", "of": {"defect": "F on O's site", "site": ["O", "8f", 0.0524, 0.1238, 0.9919]}, "method": {"name": "r²SCAN supercell at one k-point, searched from several starting structures in PBEsol, relaxed in VASP, given its energies by single points in our DFT code, corrected for its size, and set against HSE06's band edges", "program": "VASP 6.6.1 for the supercells' structures, with our DFT code for their energies, our DFT code for the band edges and the permittivity, and pydefect 0.10.1 for the correction", "known_error": "Twenty donors' levels were 0.15 eV from measured ones on average, but the seven deeper than 0.1 eV were 0.4 off and the worst 1.4; formation energies were 0.5 eV off for Schottky and Frenkel pairs, nearly all in halides, and a like calculation of neutral oxygen vacancies was 0.8 eV off. All those tests but the oxygen vacancies' had VASP's energies for the supercells, and not our DFT code's. The cells weren't relaxed again in our DFT code, which would usually change the energies only slightly. A capture's relaxation and emission peak are more sensitive to that."}, "notes": ["The remaining notes are on the crystal's structure and ground state.", "A real form can lie above another if it is made at high pressure or temperature. DFT can also misrank two forms, as r²SCAN puts rutile above anatase, and hcp Co above bcc.", "The gap in r²SCAN is typically 20 to 30% too narrow, by our tests."], "caution": "Some of these results are doubtful; see the notes after them.", "values": {"host_band_gap_eV": 5.93, "stable_charges": [1, -1], "transition_levels": [{"charges": "+1/-1", "above_valence_band_eV": 4.1, "below_conduction_band_eV": 1.83}], "formation_energy_with_fermi_level_at_valence_band_top_eV": {"+1": -2.15, "0": 2.11, "-1": 6.04}, "formation_energy_with_fermi_level_in_mid_gap_eV": 0.81, "growth_for_these_energies": {"favours_the_defect": "most", "chemical_potentials_from_elements_at_0_K_eV": {"F": -4.03, "O": -2.76}, "in_equilibrium_with": ["elemental Ge", "solid BaGe₄O₉ from the Materials Project", "solid BaF₂ from the Materials Project", "solid Al₂GeO₅ (structure by analogy)"]}, "capture_of_a_carrier": {"charge_before": -1, "captures": "hole", "zero_phonon_line_eV": 3.93, "relaxation_energy_eV": 2.0, "mean_phonon_energy_meV": 48, "huang_rhys_factor": null, "classical_barrier_to_nonradiative_capture_eV": 0.46, "emission_peak_if_radiative_eV": 1.93, "emission_width_at_300_K_eV": 0.86}}, "structure": {"cell": {"a": 13.64, "b": 13.405, "c": 8.829, "beta": 100.95}, "sites": [["Ba", "8f", 0.1843, 0.2497, 0.2112], ["Al", "8f", 0.0769, 0.1308, 0.5255], ["Al", "8f", 0.1367, 0.4305, 0.8914], ["Ge", "8f", 0.0769, 0.3677, 0.5228], ["Ge", "8f", 0.1389, 0.0693, 0.8946], ["O", "8f", 0.0518, 0.3742, 0.9916], ["O", "8f", 0.0524, 0.1238, 0.9919], ["O", "8f", 0.1053, 0.2489, 0.4606], ["O", "8f", 0.1226, 0.4408, 0.3889], ["O", "8f", 0.1267, 0.059, 0.3921], ["O", "8f", 0.142, 0.1192, 0.7142], ["O", "8f", 0.1425, 0.3809, 0.7107], ["O", "8f", 0.249, 0.3826, 0.9987]], "relaxed_in": "r²SCAN", "starting_structure": "a measured one from the Crystallography Open Database"}, "ground_state": {"method": "r²SCAN", "program": "our DFT code", "energy_above_hull_meV_per_atom": 8, "magnetic_order": "none"}, "notes_on_the_results": {"notes": ["Charges from +1 to −1 were calculated, in a supercell of 104 atoms whose images lie 12.1 Å apart. There, at one mean-value k-point, away from Γ, VASP relaxed twelve defect structures with PBEsol, and then, with r²SCAN, the best at each charge that the defect held. A relaxation stops, often at its first step in the second functional, once it is predicted to gain under 4 meV more in the first or 8 meV in the second, and that gain is counted. One that runs out of steps may have up to 50 meV left. The size correction (after Kumagai and Oba) uses a static permittivity of 6.1 to 9.1 by axis. Of three sites it is on the one that is lowest at a charge of +1, by 0.04 and 0.11 eV in PBEsol. Its other charges were started only there, and on another site its levels may differ. Of the eight sites that O has, only three were calculated.", "Aligned by the mean electrostatic potential, HSE06's valence-band top lies 0.84 eV below r²SCAN's, and its conduction-band bottom 0.32 eV above r²SCAN's, whose gap is 4.77 eV with the supercell's settings. Unless it is said below, a deep level stays put while those edges move, so its depth changes by that edge's shift.", "The formation energies and levels are from single points in our DFT code with r²SCAN, at the same k-point, on the structures that VASP relaxed: the perfect cell's and the defect's at charges of +1, 0 and −1. The elements' energies are our DFT code's too, as the chemical potentials are. The structures, the spins, the orbitals that decide which states count and the relaxation that follows a capture are VASP's. So are r²SCAN's own gap and band edges above, and the energy by which the perfect crystal traps a carrier, which therefore compares only roughly with the energies here.", "The level (+1/−1) takes more than one electron at once (negative U), and there the charge 0 lies 0.17 eV higher.", "At a charge of +1, it has 1 Al at 1.81 Å and 1 Ge at 1.93 Å, where O had 1 Al at 1.74 Å and 1 Ge at 1.75 Å. At a charge of −1, it has 1 Al at 1.77 Å and 1 Ba at 2.56 Å, where O had 1 Al at 1.74 Å and 1 Ge at 1.75 Å (of which 1 Ge is now 3.09 Å away), and lies 1.7 Å off the site.", "At a charge of −1 the defect can capture a hole from the valence-band top, which frees 3.93 eV. The atoms then move, by 8.6 amu^½ Å in mass-weighted distance, and give 2.00 eV to phonons, so the emission peaks at 1.93 eV. Of that relaxation, 0.39 eV is the correction for the cell's size, mostly for the ions' polarisation beyond it. The motion and its forces are only those within the cell. By the forces that set off that motion, the phonons' mean energy is 48 meV, and so the Huang–Rhys factor is 41. That makes the band 0.73 eV wide at half its height in the cold, and 0.86 eV at 300 K. The two states' parabolas cross 0.46 eV up, which is the classical barrier to capture without light. Any error in HSE06's gap passes into these energies. This capture is at the level (0/−1), 3.93 eV above the valence-band top and 1.99 eV below the conduction-band bottom. That isn't among the levels above, since the state at a charge of 0 misses being stable by 0.17 eV where it comes nearest. In that state, with one unpaired electron and 65% of the atoms' spin on one Ge and one O, it has 1 Al at 1.72 Å, where O had 1 Al at 1.74 Å and 1 Ge at 1.75 Å (of which 1 Ge is now 2.50 Å away), and lies 0.7 Å off the site. Stiff modes rule the phonons' mean energy, and far softer ones the atoms' motion, so that Huang–Rhys factor can't be trusted. The hole is taken from its band's edge, though by this method it first traps itself in this crystal, by 0.93 eV, which would lower the zero-phonon line by as much. In our tests in GaN, this method's emission peaks were 0.15 to 0.9 eV too low.", "F₂ and O₂ are taken as no richer than at 1000 K and 1 bar, and all else is at 0 K. With the Fermi level less than 2.15 eV above the valence-band top its energy is below zero, so it would form until it had pushed the Fermi level back.", "Only the nearest neighbours are listed, so longer bonds may be left out. HSE06 often makes so wide a gap too narrow, by a few tenths of an eV or, in the widest, by over 2 eV, so levels may lie further from one edge or both than is given, and one just inside the true gap may be missed. The edges' error also passes into the formation energies of charged states, and of those with a shallow or localised carrier.", "The remaining notes are on the crystal's structure and ground state.", "The crystal lies 8 meV per atom above another structure of this formula, one built by analogy with a form of BaAl₂Si₂O₈, in space group P2_1/c."]}, "run_times": {"this_property": ["Our DFT code, r²SCAN single point (52 atoms, 12 k-points): 11 s on 16 vCPUs (AMD EPYC).", "Our DFT code, r²SCAN single point, 4 runs (104 atoms, 1 k-point): from 24 s to 3.4 min (spin-polarised) on 4 vCPUs (Intel Xeon), summing to 5.5 min.", "Our DFT code, HSE06 single point (52 atoms, 8 k-points): 2.9 min on 32 vCPUs (AMD EPYC).", "Our DFT code, r²SCAN single point with band energies (52 atoms, 30 k-points, bands at 4 k-points): 19 s on 16 vCPUs (AMD EPYC).", "Our DFT code, r²SCAN DFPT Γ-point phonons, permittivity and Born charges with their ground state (52 atoms, 12 k-points, further k-points of its own for the field's response): 3.9 min on 16 vCPUs (AMD EPYC).", "pydefect, finite-size charge corrections, 12 runs: 2 s each on 4 vCPUs, summing to 24 s.", "Its runs, timed or not, include those on the perfect crystal, and any on an element, but not those behind its hull of competing phases."]}}